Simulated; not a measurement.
{"formula": "SrMnO3", "space_group": "P6_3/mmc", "property": "effective masses", "method": {"name": "r²SCAN+U without spin–orbit coupling or phonons, as the bare bands' conductivity masses, averaged over each edge's carriers at 300 K", "program": "The DFT code and BoltzTraP2 26.3.1"}, "notes": ["A carrier's mass is the harmonic mean over directions.", "The distance to the next band is the least at one k-point, among the states within 0.1 eV of the edge.", "The moments are held in their order, which a real crystal may have lost at 300 K. Another order, even of nearly the same energy, can halve or double a heavy mass.", "These masses can depend strongly on the U, and with the same U two codes differed by a quarter in one of our tests. Real carriers in such a crystal may hop as small polarons, which are left out.", "The remaining notes are on the crystal's structure and ground state.", "In our tests on oxides, the gap in r²SCAN with a U missed measured ones by 0.5 eV on average, and was about as often too wide as too narrow.", "r²SCAN+U can choose the wrong magnetic order, or give one to a crystal that really has none."], "caution": "Some of these results are doubtful; see the notes after them.", "values": {"electron_mass_mₑ": 3.3, "electron_masses_by_direction_mₑ": {"in the ab plane": 6.7, "along c": 1.6}, "electron_density_of_states_mass_mₑ": 7.3, "effective_density_of_conduction_states_at_300_K_per_cm3": 4.9e+20, "conduction_bottom_at": "Γ", "distance_to_the_next_conduction_band_of_its_spin_eV": 0.0, "hole_mass_mₑ": 1.6, "hole_masses_by_direction_mₑ": {"in the ab plane": 1.3, "along c": 3.4}, "hole_density_of_states_mass_mₑ": 1.5, "effective_density_of_valence_states_at_300_K_per_cm3": 4.7e+19, "valence_top_at": "Γ", "distance_to_the_next_valence_band_of_its_spin_eV": 0.04}, "structure": {"cell": {"a": 5.427, "c": 13.398}, "sites": [["Sr", "2b", 0, 0, 0.25], ["Sr", "4f", "1/3", "2/3", 0.0886], ["Mn", "2a", 0, 0, 0], ["Mn", "4f", "1/3", "2/3", 0.6565], ["O", "6h", 0.5145, 0.029, 0.25], ["O", "12k", 0.1647, 0.3294, 0.5811]], "relaxed_in": "r²SCAN+U (U = 1.7 eV on Mn)", "starting_structure": "a calculated one from the Materials Project"}, "ground_state": {"method": "r²SCAN+U", "program": "dft", "energy_above_hull_meV_per_atom": 7, "magnetic_order": "antiferromagnetic"}, "notes_on_the_results": {"notes": ["Two bands of one spin meet at the conduction bottom.", "The remaining notes are on the crystal's structure and ground state.", "The crystal lies 7 meV per atom above another structure of this formula, one from the Materials Project in space group C222_1."], "on_the_method": {"known_error": "We have no test on magnets or on bands as narrow as its electrons', whose masses depend strongly on the functional and the U, and whose real carriers often hop as small polarons."}}, "run_times": {"this_property": ["r²SCAN+U single point with band energies, 5 runs (30 atoms, 147 k-points, spin-polarised): from 23 s (bands at 25 k-points) to 1.8 min (bands at 320 k-points) on 16 vCPUs (AMD EPYC), summing to 5.9 min.", "BoltzTraP2, band interpolation and Boltzmann transport (30 atoms, 28 bands, 412 irreducible k-points): 8 s on 4 vCPUs (AMD EPYC).", "Together these used 95 vCPU-minutes."]}}